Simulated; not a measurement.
{"formula": "C12H16F6N2O4V2", "space_group": "P-1", "property": "band gap", "method": {"name": "HSE06, without phonons or spin–orbit coupling", "program": "dft", "known_error": "In our tests on seven magnetic oxides of Ti or V, HSE06's gap was 0.9 to 2.2 eV wider than the measured one."}, "notes": ["Whether the gap is direct is judged in the zone of the magnetic cell, which is twice as large as the crystal's primitive cell and folds its bands.", "Excitations within a partly filled d shell can absorb light far below this gap.", "The remaining notes are on the crystal's structure and ground state.", "r²SCAN+rVV10 can choose the wrong magnetic order, or give one to a crystal that really has none."], "structure": {"cell": {"a": 3.851, "b": 10.266, "c": 11, "alpha": 63.05, "beta": 82.94, "gamma": 87.03}, "sites": [["N", "2i", 0.1423, 0.2559, 0.0795], ["H", "2i", 0.082, 0.4257, 0.133], ["H", "2i", 0.0728, 0.3906, 0.4686], ["H", "2i", 0.1989, 0.0814, 0.0338], ["H", "2i", 0.1747, 0.0828, 0.7523], ["H", "2i", 0.3089, 0.3213, -0.0077], ["H", "2i", 0.307, 0.7192, 0.6541], ["H", "2i", 0.4691, 0.3908, 0.4753], ["H", "2i", 0.4637, 0.8821, 0.4518], ["V", "2i", 0.3303, 0.6598, 0.2502], ["C", "2i", 0.0092, 0.3138, 0.1631], ["C", "2i", 0.0773, 0.1176, 0.107], ["C", "2i", 0.1269, 0.971, 0.7742], ["C", "2i", 0.1961, 0.7698, 0.7173], ["C", "2i", 0.2623, 0.9167, 0.6819], ["C", "2i", 0.4593, 0.0147, 0.5538], ["O", "2i", 0.2935, 0.4271, 0.4098], ["O", "2i", 0.3482, 0.8264, 0.1363], ["F", "2i", 0.175, 0.3769, 0.723], ["F", "2i", 0.2613, 0.6944, 0.4117], ["F", "2i", 0.409, 0.5737, 0.127]], "relaxed_in": "r²SCAN+rVV10", "starting_structure": "a measured one from the Crystallography Open Database"}, "values": {"band_gap_eV": 2.95, "gap_type": "indirect, but nearly direct", "least_direct_gap_eV": 2.96, "sizes_of_the_largest_moments_within_atomic_spheres_μB": {"V": 0.73, "O": 0.12}}, "ground_state": {"method": "r²SCAN+rVV10", "program": "dft", "energy_above_hull_meV_per_atom": 151, "band_gap_eV": 0.88, "magnetic_order": "antiferromagnetic"}, "run_times": {"this_property": ["HSE06 single point with band energies (84 atoms, 12 k-points, bands at 6 k-points, spin-polarised): 1.9 min on 32 vCPUs (AMD EPYC)."]}}